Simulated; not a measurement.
{"formula": "RuIn3", "space_group": "P4_2/mnm", "property": "spin–orbit splittings at the band edges", "method": {"name": "r²SCAN with spin–orbit coupling", "program": "dft", "known_error": "In our tests on 11 semiconductors with no atom heavier than tellurium, r²SCAN's split-off energies were typically 5% under the measured ones (in Carrier and Wei, arXiv:cond-mat/0403409), while its gaps are usually too narrow, and its spin splittings have had only one test against measurement (Sakano et al., arXiv:1205.3005)."}, "notes": ["The bands, and so the gap, were made self-consistent with spin–orbit coupling, with no atom moved.", "The crystal has an inversion, which with time reversal keeps every level twofold, so no band's spins are split.", "Coordinates of k are in the reciprocal axes of the conventional cell.", "The remaining notes are on the crystal's structure and ground state.", "In an intermetallic compound, boride, carbide or silicide of a transition metal, the gap in r²SCAN can be too wide as well as too narrow."], "values": {"r²SCAN_gap_without_the_coupling_eV": 0.39, "r²SCAN_gap_with_the_coupling_eV": 0.39, "valence_top_at": "near k = (0.44, 0.44, 0.5)", "conduction_bottom_at": "near k = (0, 0, 0.39)", "valence_spin_splitting_meV": 0, "valence_spin_splitting_coefficient_α_eV_Å": 0, "conduction_spin_splitting_meV": 0, "conduction_spin_splitting_coefficient_α_eV_Å": 0}, "structure": {"cell": {"a": 7.022, "c": 7.297}, "sites": [["Ru", "4f", 0.156, 0.156, 0], ["In", "4c", 0, 0.5, 0], ["In", "8j", 0.3448, 0.3448, 0.2636]], "relaxed_in": "r²SCAN", "starting_structure": "a calculated one from the Materials Project"}, "ground_state": {"method": "r²SCAN", "program": "dft", "energy_above_hull_meV_per_atom": 0, "magnetic_order": "none"}, "notes_on_the_results": {"notes": ["Without the coupling, neither edge is a threefold level that lies clear of the other bands, so no split-off energy is given."]}, "run_times": {"this_property": ["r²SCAN+SOC single point with band energies (16 atoms, 48 k-points, with a search for the band edges): 12 min on 16 vCPUs (AMD EPYC)."]}}